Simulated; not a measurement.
{"formula": "K2PuI4Br2", "space_group": "C2/m", "property": "electric field gradients and quadrupole couplings", "method": {"name": "r²SCAN+U (U = 1 eV on Pu)", "program": "dft", "known_error": "In our tests on 74 crystals, none a known magnet or with a U, 83 quadrupole couplings lay typically 10% from the measured ones, but small ones can be far off, and in four salts with nearly degenerate d orbitals Fe's Mössbauer splittings were mostly 1.6 to 3 times too large."}, "notes": ["The gradients are for atoms at rest. Vzz is the tensor's principal value of largest size. A coupling is the size of eQVzz/h, for the isotope's tabulated quadrupole moment Q (Stone, IAEA, INDC(NDS)-0833, 2021).", "Spin–orbit coupling is left out, which can move the gradients at and beside Pu and I. In our tests it moved some heavy elements' by next to nothing, and Bi's in Bi₂Se₃ by over half.", "The gradients are those of the magnetic state, whose order, uneven filling of the orbitals or slight distortion can give a site a gradient or an asymmetry that the structure's symmetry forbids. Where it makes a site's atoms differ, the largest is given. An NQR line leaves out the hyperfine field of that order, which would split it.", "The remaining notes are on the crystal's structure and ground state.", "r²SCAN+U can choose the wrong magnetic order, or give one to a crystal that really has none."], "caution": "The crystal's structure or ground state is in some doubt; see the notes after the results.", "structure": {"cell": {"a": 13.873, "b": 8.219, "c": 8.359, "beta": 127.39}, "sites": [["K", "4i", 0.2484, 0, 0.7584], ["Pu", "2a", 0, 0, 0], ["I", "8j", 0.048, 0.2526, 0.3003], ["Br", "4i", 0.2396, 0, 0.1455]], "relaxed_in": "r²SCAN+U (U = 1 eV on Pu)", "starting_structure": "a calculated one from the Alexandria database"}, "values": {"sites": {"K": {"Vzz_1e21_V_per_m2": -0.97, "asymmetry": 0.15, "isotope": "39K", "quadrupole_coupling_size_MHz": 1.41, "highest_NQR_line_MHz": 0.706}, "Pu": {"Vzz_1e21_V_per_m2": null}, "I": {"Vzz_1e21_V_per_m2": 17.2, "asymmetry": 0.43, "isotope": "127I", "quadrupole_coupling_size_MHz": 287, "highest_NQR_line_MHz": 83.1}, "Br": {"Vzz_1e21_V_per_m2": 8.9, "asymmetry": 0.09, "Vzz_axis": "towards a neighbouring Pu", "isotope": "79Br", "quadrupole_coupling_size_MHz": 66.4, "highest_NQR_line_MHz": 33.2}}}, "ground_state": {"method": "r²SCAN+U", "program": "dft", "energy_above_hull_meV_per_atom": 64, "magnetic_order": "antiferromagnetic"}, "notes_on_the_results": {"notes": ["In 10²¹ V/m², Vzz comes out as −26.2 (asymmetry 0.51) at Pu. That isn't given as a value, since the f shell may be partly filled, and this calculation can't be relied on for which of its orbitals are filled.", "By Löwdin's projections, Br's p orbital along the axis of Vzz holds 1.73 electrons, and the two across it 1.84 each on average. These counts move charge from anions to cations, so they compare only between sites with like neighbours, and to about 0.03 electron. In our tests an imbalance of under 0.2 electron followed the gradient poorly.", "The remaining notes are on the crystal's structure and ground state.", "The ground state's moments on plutonium are the spins alone, without the orbital moments that spin–orbit coupling brings. The real moments on plutonium, and their order, may be quite different, or they may vanish.", "The electrons with a U may settle in several states, and this is the lowest that a search found in this cell."]}, "run_times": {"this_property": ["r²SCAN+U single point with electric field gradients (18 atoms, 64 k-points, spin-polarised): 1.9 min on 16 vCPUs (Intel Xeon).", "r²SCAN+U single point (18 atoms, 64 k-points, spin-polarised): 3.1 min on 16 vCPUs (Intel Xeon).", "Together these used 81 vCPU-minutes."]}}